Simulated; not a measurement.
{"formula": "ZnBeSe2", "space_group": "Pna2_1", "property": "surface energy and band edges", "of": {"face": "(1 1 0)", "terminations": ["BeSe, with BeSe at 0.45 Å beneath it as cut", "Se, with Be at 0.12 Å beneath it as cut"]}, "method": {"name": "r²SCAN on a slab, with HSE06 for the band edges that are marked so", "program": "dft", "known_error": "In our tests on ten faces, ionisation energies were on average 0.4 eV off in HSE06 and 0.8 in r²SCAN, and up to 1.1 and 1.7 too low (MgO), and seven faces' affinities 0.3 and 0.4 eV off on average, and up to 0.9 and 1.2; the surface energy is untested."}, "notes": ["The cut breaks 6.3 Be–Se (2.23 to 2.25 Å) and 3.2 Zn–Se (2.44 to 2.45 Å) bonds per nm², for the two new faces together.", "The slab's two sides differ, so its energy and stress are their means, and any pair of numbers is in the order of the terminations.", "The slab is bare and stoichiometric. A learned potential (PET-OMat) chose its cut and starting positions, from which r²SCAN relaxed it, with its middle held. A reconstruction may have been missed.", "The remaining notes are on the crystal's structure and ground state.", "The gap in r²SCAN is typically 20 to 30% too narrow, by our tests."], "values": {"mean_surface_energy_J_per_m2": 0.43, "ionisation_energy_eV": [6.09, 6.02], "electron_affinity_eV": [2.92, 2.85], "ionisation_energy_hse06_eV": [6.42, 6.33], "electron_affinity_hse06_eV": [2.77, 2.69], "mean_tensile_surface_stress_averaged_over_directions_N_per_m": 0.3, "outer_atoms_move_out_from_slab_middle_A": [{"Be": -0.56, "Se": 0.11}, {"Se": 0.12}]}, "structure": {"cell": {"a": 6.584, "b": 7.651, "c": 6.283}, "sites": [["Zn", "4a", 0.0872, 0.1239, 0], ["Be", "4a", 0.0776, 0.6255, 0.0015], ["Se", "4a", 0.0683, 0.6108, 0.6435], ["Se", "4a", 0.0976, 0.1392, 0.6108]], "relaxed_in": "r²SCAN", "starting_structure": "a calculated one from the Alexandria database", "slab": {"atoms": 80, "thickness_A": 25.0, "surface_cell": {"a": 6.28, "b": 10.09, "gamma": 90.0}}}, "ground_state": {"method": "r²SCAN", "program": "dft", "energy_above_hull_meV_per_atom": 13, "magnetic_order": "none"}, "notes_on_the_results": {"notes": ["Another cut of this face gives 0.44 J/m², as the mean of its two sides."]}, "run_times": {"this_property": ["The learned potential PET-OMat, first guess at the structure, which DFT may not use (16 atoms): 16 s on 4 vCPUs (AMD EPYC).", "The learned potential PET-OMat, screening and relaxations of candidate slabs, 3 runs (at most 128 atoms): from 43 s (1 face) to 6.5 min (13 faces) on 16 vCPUs (AMD EPYC), summing to 8.8 min.", "r²SCAN relaxation in a fixed cell, 10 runs (cell with vacuum): from 18 s (32 atoms, 9 k-points, 4 steps) to 61 s (80 atoms, 6 k-points, 4 steps) on 16 vCPUs (AMD EPYC), summing to 5.6 min.", "r²SCAN single point, 14 runs (cell with vacuum): from 15 s (48 atoms, 4 k-points) to 66 s (80 atoms, 8 k-points) on 16 vCPUs (AMD EPYC), summing to 7.4 min.", "r²SCAN single point, 6 runs: from 18 s (16 atoms, 48 k-points) to 28 s (32 atoms, 4 k-points, cell with vacuum) on 4 vCPUs (AMD EPYC), summing to 2.3 min.", "r²SCAN single point with band energies, 5 runs (cell with vacuum): from 58 s (48 atoms, 12 k-points, bands at 20 k-points) to 2.4 min (80 atoms, 8 k-points, bands at 17 k-points) on 16 vCPUs (AMD EPYC), summing to 8.0 min.", "r²SCAN single point with band energies, 2 runs (16 atoms, bands at 1 k-point): 14 s (3×3×3 k-mesh) and 16 s (36 k-points) on 4 vCPUs (AMD EPYC).", "HSE06 single point with band energies (16 atoms, 3×3×3 k-mesh, bands at 3 k-points): 33 s on 16 vCPUs (AMD EPYC).", "HSE06 single point, 5 runs (4 k-points, cell with vacuum): from 29 s (32 atoms) to 75 s (48 atoms) on 16 vCPUs (AMD EPYC), summing to 4.1 min.", "Together these used 9.4 vCPU-hours.", "These runs were for 5 cuts of its faces together."]}}